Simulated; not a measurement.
{"formula": "La4GeTe3", "space_group": "I4/mmm", "property": "optical response and colour of a metal", "method": {"name": "r²SCAN+rVV10", "program": "dft", "known_error": "In our tests on 21 metals, its reflectance near 633 nm missed the measured one by 4 percentage points in the median, but by 19 to 28 in copper, TiN and AuAl₂, and in an earlier test by 38 in VN."}, "notes": ["The spectrum is that of independent particles, without local fields or spin–orbit coupling. The free electrons' damping isn't calculated, but taken as 0.1 eV. The transitions between bands are smeared by 0.1 eV, and their lifetimes, which would smooth peaks and dips, are left out.", "A reflectance is a flat surface's at normal incidence, and the colour is that of its mirror reflection in daylight. They and ε are means over polarisations. The film is free-standing and has that mean ε, and the sunlight is AM1.5G. The sphere is far smaller than the wavelength, and a value for a range is a mean over photon energy.", "r²SCAN+rVV10 misplaces the f levels of La, so the transitions from or to them are unreliable.", "The lowest plasmon is taken as the first energy at which ε₁ rises through zero with an ε₂ under 2, or under 5 if that zero is sharp. The strongest peak of energy loss can lie far higher. Over 8 eV ε₁ often grazes zero, so the plasmon can be many eV wide, and another zero could have counted. Its energy hasn't been tested against measurement."], "structure": {"cell": {"a": 6.417, "c": 12.852}, "sites": [["La", "4c", 0, 0.5, 0], ["La", "4e", 0, 0, 0.2365], ["Ge", "2a", 0, 0, 0], ["Te", "2b", 0, 0, 0.5], ["Te", "4d", 0, 0.5, 0.25]], "relaxed_in": "r²SCAN+rVV10", "starting_structure": "a calculated one from the Alexandria database"}, "values": {"unscreened_plasma_energy_of_free_electrons_eV": 3.62, "least_unscreened_plasma_energy_over_polarisations_eV": 3.29, "polarisation_of_plasmon_and_onset": "across c", "lowest_plasmon_eV": 10.51, "interband_onset_eV": null, "reflectance_percent": {"450 nm": 26, "550 nm": 30, "633 nm": 30, "650 nm": 30}, "permittivity_at_633_nm": {"ε1": 4.7, "ε2": 7.3}, "interband_ε2": {"0.5 eV": 8.3, "0.75 eV": 4.2, "1 eV": 2.7, "1.25 eV": 4.6, "1.5 eV": 6.9, "2 eV": 7.1, "3 eV": 5.7, "5 eV": 10}, "colour_CIELAB": {"L*": 61, "a*": 0, "b*": 5, "C*": 5}, "sunlight_absorbed_by_an_opaque_piece_percent": 63, "daylight_through_a_10_nm_film_percent": 51, "width_of_hyperbolic_range_eV": 0.0, "absorption_of_a_small_sphere_in_water_um2_per_um3": {"400 to 700 nm": 16, "700 to 1350 nm": 13}, "mean_interband_ε2_from_800_to_2500_nm": 4.9}, "ground_state": {"method": "r²SCAN+rVV10", "program": "dft", "energy_above_hull_meV_per_atom": 23, "magnetic_order": "none"}, "notes_on_the_results": {"notes": ["The free electrons' plasma energy is 3.62 eV (3.8 across c and 3.3 along c). The plasmon is given for light polarised across c, where the crystal conducts best. That polarisation's ε₁ first rises through zero at 1.10 eV, but with an ε₂ of 4.4 that is too damped to count as a plasmon. With such a loss a zero counts only if its width is under a fifth of its energy, and this one's width is 0.31 eV. The lowest zero that is sharp, or has little loss, is the plasmon at 10.51 eV.", "Up to 8 eV, the mean ε₂ of the transitions between bands has local peaks of 7.2 at 2.1 eV and 11 at 4.8 eV. For light polarised across c, the ε₂ of the transitions between bands is already over 1 at 0.3 eV, the lowest energy that is looked at, so no onset is given. A clear window, in which it stays under 1 just above the plasmon, is looked for only where the plasmon lies under 5 eV.", "Between 0.5 and 5 eV, a small sphere of it in water absorbs with its most prominent peak at 1.01 eV, where its cross-section for each volume is 27 μm² per μm³ and ε is −3.1 + 3.8i for the polarisation that absorbs most. By 5 eV that cross-section has risen further, to 45. The sphere's plasmon needs ε₁ near −3.5 and a small ε₂.", "From 4.92 eV to 5.51 eV, ε₁ is negative for one polarisation and positive for another, and that is the widest of several such stretches. But to count as hyperbolic it has to be larger in size than ε₂ in both, and no such range is 0.05 eV wide. Within that stretch it comes nearest at 5.02 eV, where ε is 1.2 + 10i across c and −1.3 + 10i along c.", "The remaining notes are on the crystal's structure and ground state.", "Another structure of this formula, one from OQMD in space group Cmmm, lies 20 meV per atom below the crystal."]}, "run_times": {"this_property": ["r²SCAN+rVV10 single point with independent-particle optics (8 atoms, 245 k-points, 175 bands, k·p interpolation between the k-points): 80 s on 4 vCPUs (AMD EPYC)."]}}